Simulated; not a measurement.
{"material": "amorphous Si₄O₅N₂", "defect": "Ga in place of Si", "method": "These results are calculated by density functional theory, in the hybrid HSE06 unless a key names another functional. The film is modelled by 6 periodic cells, with no surface, which were chosen from 32 for a low energy, a wide gap and few dangling bonds. First learned NEP potentials quenched them from the melt at about 4 K/ps and a chosen density, with springs against gas molecules, and the learned PET-MAD-S 1.6 annealed those. r²SCAN then aged each by keeping whichever of over 100 local disturbances lowered it, and r²SCAN+rVV10 relaxed it to zero stress. Plain r²SCAN then relaxed its atoms once more. Each site is a random Si atom of a cell. The film only relaxes about the defect, and isn't melted or annealed with it, so an impurity that was there during growth may be bonded otherwise. Our plane-wave PAW DFT code relaxed each charge at fixed volume and spin, first in r²SCAN (500 eV) from distorted starts and from the neighbouring charges' structures, and then in HSE06 (450 eV) from the best of those, at the k-point (¼, ¼, ¼), with Γ too for the band edges. Spin–orbit coupling and zero-point motion are left out. Charged cells have Kumagai and Oba's correction, and vertical levels that of Gake et al., both in our own code, with the film's dielectric constants from perturbation theory in r²SCAN, at Γ in one to three of its cells.", "known_error": "In our tests, mostly on vacancies, H and main-group guests in oxides and nitrides, a site's thermodynamic level in HSE06 moved by 0.05 eV in VASP at the same structures (root mean square), by 0.2 in a cell four times as large, and by 0.2 with 60% more starts, which moved a mean of six sites by 0.1. Most hardly moved, and a few by 1 eV or more. Those starts moved HSE06's vertical levels by 0.4 eV, and formation energies in both HSE06 and r²SCAN by 0.2, apart from two sites in Si₃N₄. Where we compared them, HSE06's gaps of such cells lay from about 1.5 eV under measured ones (SiO₂ and AlN) to about 1 over (Nb₂O₅), so whether a level near an edge is in a real film's gap isn't settled.", "check_against_measurements": "We found no measured level of an identified defect in an amorphous nitride. In HSE06, eleven vertical levels in amorphous oxides were 0.9 eV from measured absorption, photoemission and detrapping energies (root mean square), which misses our bar of 0.6, though an absorption also has the attraction that these leave out. The error in a change was 1.2 eV, against 2.1 for predicting none. HSE06's thermodynamic levels in two silicate glasses failed against redox potentials in melts: under 80% of pairs were in order, and changes were worse than predicting none. A melt compensates each charge and these cells don't, and the errors follow the defect's charge, by about 1 eV for each unit.", "warnings": ["Some of these results are doubtful; see the notes after them."], "definitions": "A level is the Fermi level at which two relaxed charges are equal in energy, whatever barrier lies between them. A vertical level keeps the atoms of its first charge, and has no attraction between electron and hole. Each method's edges are its own highest filled and lowest empty levels of the same cell with nothing added. They can be tail states, and they and the film's own traps can lie on the miscoordinated atoms that a fast quench leaves. U is the level at which a charge gains an electron less that at which it loses one. It is given only at sites where every carrier is on or beside the defect, and the spin on the Ga changes in both steps with no bond between anions made or broken, so its mean needn't be the difference of the mean levels. A carrier counts as spread if under about half of it lies in a sphere of 15 atoms' volume. So small a cell can't hold a shallow, hydrogen-like state. A state with no unpaired electron is spin-restricted. Each method has its own state of each charge, which is the lowest that it found, except that one with a spread carrier has to be 0.7 eV lower to count, and one with a carrier trapped elsewhere 0.5 eV. Charges that weren't tried can be lower, as the film itself can trap further carriers. A bond is any contact within 0.45 Å of the covalent radii's sum that no third atom bridges at over 80°. Formation energies have the Fermi level at the method's own valence edge, and exchange atoms with α-Ga and Si. They leave out what the glass itself gained, where undoing the defect shows a gain. If the Ga held all the change, its formal valence would be the charge plus 4. An atom's spin or share is that in its Voronoi cell.", "charges_tried": ["0", "−1", "−2"], "charges_left_out_as_too_large_for_the_cell": ["−3"], "site": "3 of 6", "place_angstrom": [10.32, 8.54, 8.07], "bonds_of_the_Si_that_was_there_in_r2scan": "O at 1.62, O at 1.64, N at 1.74, N at 1.76 Å", "the_host_cells_atoms_by_number_of_bonds_in_r2scan": {"N": {"2": 1, "3": 19}, "O": {"2": 49, "3": 1}, "Si": {"4": 40}}, "structure_before_relaxing_made_from_the_r2scan_host": {"lattice_angstrom": [[11.6, 0.267, -0.137], [0.267, 11.379, 0.111], [-0.137, 0.111, 11.269]], "positions_angstrom": {"N1": [10.66, 8.31, 9.76], "N2": [6.32, 10.65, 8.86], "N3": [9.03, 11.58, 1.66], "N4": [0.38, 2.73, 5.43], "N5": [5.75, 4.04, 0.46], "N6": [9.39, 2.13, 3.01], "N7": [0.46, 5.58, 5.05], "N8": [8.71, 9.1, 3.46], "N9": [8.63, 5.84, 7.69], "N10": [0.14, 0.65, 1.58], "N11": [6.67, 2.21, 2.33], "N12": [10.75, 4.31, 6.97], "N13": [6.75, 9.85, 6.01], "N14": [4.08, 11.04, 10.7], "N15": [3.14, 1.03, 8.37], "N16": [11.04, 7.17, 7.24], "N17": [11.23, 8.55, 4.75], "N18": [7.51, 11.49, 4.0], "N19": [1.23, 5.93, 2.29], "N20": [3.11, 2.29, 5.88], "O21": [8.53, 3.52, 9.01], "O22": [10.58, 6.41, 0.52], "O23": [11.06, 1.41, 7.45], "O24": [10.73, 4.4, 2.2], "O25": [3.9, 9.74, 8.29], "O26": [10.17, 6.84, 2.97], "O27": [8.75, 8.47, 7.62], "O28": [2.94, 11.08, 1.73], "O29": [3.9, 3.63, 8.17], "O30": [2.16, 3.85, 3.79], "O31": [10.66, 10.77, 3.22], "O32": [3.96, 5.94, 7.03], "O33": [4.07, 2.56, 1.99], "O34": [8.33, 3.08, 0.31], "O35": [1.47, 10.13, 3.6], "O36": [3.3, 7.2, 0.8], "O37": [1.34, 1.04, 10.48], "O38": [1.55, 10.59, 7.69], "O39": [4.62, 1.1, 4.02], "O40": [4.81, 9.13, 1.45], "O41": [5.85, 6.69, 0.59], "O42": [3.05, 4.59, 0.67], "O43": [1.83, 1.27, 3.64], "O44": [1.87, 7.54, 6.35], "O45": [5.56, 0.97, 6.52], "O46": [10.76, 10.06, 7.71], "O47": [6.25, 8.66, 4.02], "O48": [3.63, 11.07, 6.06], "O49": [3.56, 2.44, 10.71], "O50": [9.65, 4.41, 4.5], "O51": [1.16, 6.38, 10.83], "O52": [8.02, 4.45, 2.36], "O53": [11.61, 11.2, 5.51], "O54": [8.81, 10.16, 10.03], "O55": [7.75, 1.23, 9.98], "O56": [11.31, 10.87, 10.62], "O57": [6.25, 4.62, 7.84], "O58": [5.22, 0.18, 1.65], "O59": [1.4, 2.96, 7.97], "O60": [4.95, 8.57, 10.26], "O61": [7.26, 5.57, 10.06], "O62": [10.77, 5.58, 9.39], "O63": [6.6, 7.23, 6.44], "O64": [3.04, 6.22, 4.48], "O65": [4.67, 5.67, 9.63], "O66": [4.3, 8.2, 5.75], "O67": [10.1, 9.19, 1.02], "O68": [8.22, 11.56, 7.68], "O69": [10.29, 2.01, 10.48], "O70": [8.93, 7.15, 5.3], "Si71": [2.94, 1.07, 10.08], "Si72": [4.12, 3.39, 0.61], "Si73": [5.16, 1.51, 2.57], "Si74": [10.22, 0.91, 2.2], "Si75": [3.32, 6.95, 5.93], "Si76": [3.11, 10.95, 7.59], "Si77": [11.1, 5.98, 1.97], "Si78": [7.33, 9.91, 4.32], "Si79": [1.48, 0.11, 2.59], "Si80": [4.7, 5.01, 8.13], "Si81": [7.89, 1.13, 2.8], "Si82": [7.65, 4.85, 8.64], "Si83": [8.73, 2.47, 10.25], "Si84": [4.25, 1.02, 5.56], "Si85": [11.66, 11.25, 7.12], "Si86": [5.82, 5.58, 10.8], "Si87": [10.34, 5.67, 7.84], "Si88": [4.74, 7.85, 0.46], "Si89": [5.88, 8.44, 5.6], "Si90": [9.41, 10.02, 2.23], "Si91": [8.19, 7.19, 6.76], "Si92": [10.2, 9.68, 10.7], "Si93": [9.71, 7.88, 4.1], "Si94": [9.41, 3.85, 3.0], "Si95": [1.88, 2.52, 4.67], "Si96": [2.24, 5.98, 0.85], "Si97": [0.07, 2.6, 7.14], "Si98": [2.92, 2.53, 7.57], "Si99": [11.06, 4.46, 5.28], "Si100": [11.49, 0.99, 10.96], "Si101": [11.18, 6.78, 10.39], "Si102": [7.14, 3.5, 1.34], "Si103": [1.76, 5.41, 3.88], "Si104": [6.72, 11.09, 7.17], "Si105": [0.36, 7.08, 5.94], "Si106": [4.88, 10.02, 9.55], "Si107": [7.88, 11.23, 9.26], "Si108": [11.73, 10.12, 4.33], "Si109": [4.36, 10.63, 1.11], "Ga110": [10.32, 8.54, 8.07]}}, "gap_in_hse06_ev": 5.06, "gap_in_r2scan_ev": 4.09, "levels": [{"charges": "0/−1", "above_valence_edge_in_hse06_ev": 0.81, "below_conduction_edge_in_hse06_ev": 4.25, "above_valence_edge_in_r2scan_ev": 0.23, "notes_on_hse06": ["Here a carrier lies mainly on the film's atoms beyond the defect's first neighbours at charge 0, in a trap that the film has anyway or that the defect made."]}, {"charges": "−1/−2", "above_valence_edge_in_hse06_ev": 3.72, "below_conduction_edge_in_hse06_ev": 1.34, "above_valence_edge_in_r2scan_ev": 2.92, "notes_on_hse06": ["Here a carrier lies mainly on the film's atoms beyond the defect's first neighbours at charge −2, in a trap that the film has anyway or that the defect made."]}], "states_in_hse06": [{"charge": "0", "unpaired_electrons": 1, "carriers": "some trapped elsewhere in the film", "lowest_of_the_charges_tried_at_fermi_levels": "below 0.81 eV", "formation_energy_in_r2scan_ev": 3.65, "bonds_of_the_added_Ga": "O at 1.80, O at 1.83, N at 1.89, N at 1.91 Å", "atoms_with_most_spin": [{"atom": "N18", "spin": 0.8, "from_the_added_atom_angstrom": 5.7, "bonds": "Si at 1.69, Si at 1.69 Å"}], "unpaired_electrons_tried_in_either_method": [1], "starts": {"HSE06": 3, "r²SCAN": 15}, "largest_force_ev_per_angstrom": 0.018, "relaxed_positions_of_atoms_that_moved_over_0.15_angstrom": {"N1": [10.73, 8.31, 9.9], "O27": [8.57, 8.52, 7.53], "O39": [4.77, 1.07, 4.05], "O46": [10.66, 10.35, 7.85]}}, {"charge": "−1", "unpaired_electrons": 0, "lowest_of_the_charges_tried_at_fermi_levels": "above 0.81 eV and below 3.72 eV", "formation_energy_in_r2scan_ev": 3.87, "correction_included_in_hse06_ev": 0.32, "bonds_of_the_added_Ga": "O at 1.80, O at 1.83, N at 1.90, N at 1.92 Å", "unpaired_electrons_tried_in_either_method": [0], "starts": {"HSE06": 1, "r²SCAN": 8}, "largest_force_ev_per_angstrom": 0.043, "relaxed_positions_of_atoms_that_moved_over_0.15_angstrom": {"N1": [10.73, 8.31, 9.92], "O27": [8.55, 8.49, 7.55], "O46": [10.63, 10.34, 7.8]}}, {"charge": "−2", "unpaired_electrons": 1, "carriers": "some trapped elsewhere in the film", "lowest_of_the_charges_tried_at_fermi_levels": "above 3.72 eV", "formation_energy_in_r2scan_ev": 6.8, "correction_included_in_hse06_ev": 1.0, "bonds_of_the_added_Ga": "O at 1.80, O at 1.83, N at 1.90, N at 1.92 Å", "atoms_with_most_spin": [{"atom": "Si90", "spin": 0.67, "from_the_added_atom_angstrom": 5.5, "bonds": "O at 1.65, N at 1.72, N at 1.75 Å"}], "other_minima": [{"uncorrected_energy_over_this_in_hse06_ev": 2.1, "unpaired_electrons": 1, "carriers": "on or beside the defect"}], "unpaired_electrons_tried_in_either_method": [1], "starts": {"HSE06": 2, "r²SCAN": 16}, "largest_force_ev_per_angstrom": 0.034, "relaxed_positions_of_atoms_that_moved_over_0.15_angstrom": {"N1": [10.82, 8.31, 9.89], "N8": [8.75, 9.31, 3.51], "N18": [7.16, 11.56, 3.72], "O26": [10.18, 6.99, 2.96], "O27": [8.55, 8.49, 7.59], "O31": [10.76, 11.21, 3.8], "O33": [4.24, 2.4, 2.1], "O36": [3.27, 7.1, 0.7], "O38": [1.57, 10.58, 8.19], "O39": [4.47, 0.91, 4.05], "O40": [4.64, 9.06, 1.46], "O42": [3.09, 4.48, 0.86], "O46": [10.63, 10.32, 7.7], "O48": [3.46, 11.05, 6.18], "O51": [1.15, 6.12, 10.83], "O53": [12.27, 11.01, 5.76], "O63": [6.59, 7.2, 6.28], "Si72": [4.19, 3.28, 0.77], "Si73": [5.37, 1.25, 2.72], "Si74": [10.27, 0.82, 2.42], "Si76": [3.07, 10.94, 7.75], "Si85": [11.81, 11.25, 7.28], "Si90": [8.8, 9.88, 1.85], "Si93": [9.74, 8.05, 4.1], "Si108": [11.84, 10.21, 4.45]}}], "notes_on_the_results": {"warnings": ["HSE06 often shares a hole between two O in silica, as at five of our six sites of Al there, where spin resonance finds it on one."]}}